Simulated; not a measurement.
{"formula": "CrRh8", "space_group": "I4/mmm", "property": "phonon-limited electrical resistivity", "method": {"name": "An attempt at harmonic phonons and their coupling to the electrons by linear response in r²SCAN, without spin–orbit coupling, and then at the Boltzmann equation, whose result our own script scales to the converged plasma energy", "program": "dft", "known_error": "In our tests it gave 0.35 to 1.6 times the measured resistivities of 37 compounds, and typically 0.85 times."}, "notes": ["Its metals are perfectly ordered here, and a real alloy of them may not be. The resistivity is the ordered model's. Scattering by disorder is left out, and can far outweigh the phonons', so the disordered alloy's may be many times higher.", "Spin fluctuations are left out, and if they are strong here they would add to the resistivity.", "The remaining notes are on the crystal's structure and ground state.", "r²SCAN puts the magnetic metals Cr, Fe and Co too low in energy beside many of their compounds, so one that has been made can seem unstable, most of all where that element is among its competing phases.", "r²SCAN can give a metal moments that are too large, or that the real one lacks, and can choose the wrong order."], "caution": "Some of these results are doubtful; see the notes after them.", "values": {"resistivity_300K_microohm_cm": null}, "structure": {"cell": {"a": 8.054, "c": 3.789}, "sites": [["Cr", "2a", 0, 0, 0], ["Rh", "8h", 0.3359, 0.3359, 0], ["Rh", "8i", 0.3311, 0, 0]], "relaxed_in": "r²SCAN", "starting_structure": "a calculated one, made by putting other elements into a structure from the Materials Project or the Crystallography Open Database and relaxing it with the learned potential PET-OMat"}, "ground_state": {"method": "r²SCAN", "program": "dft", "energy_above_hull_meV_per_atom": 3, "magnetic_order": "ferrimagnetic"}, "notes_on_the_results": {"notes": ["No value is given. The ground state has moments, which a run in PBEsol didn't keep, and this calculation is of the crystal without them.", "The run's numbers follow all the same. They may be far off.", "The DFT code relaxed the crystal again in r²SCAN, where its volume is 1.4% smaller. Linear response gave its harmonic phonons and their coupling to the electrons, on a mesh that stands for a supercell 11 Å wide. The electrons' smearing of 0.4 eV, with which the phonons were calculated, can hide a weak charge-density wave. For the sums over the Fermi surface, the phonons and their coupling were interpolated onto a much denser mesh.", "By the Boltzmann equation, phonons give a perfect crystal 16.9 μΩ cm at 300 K, as the inverse of its mean conductivity. It is 18.5 in the plane of a and b, and 14.4 along c.", "Carriers, in r²SCAN: a plasma energy of 5.48 eV, 1.13 states per eV per atom at the Fermi level, and a root mean square speed of 0.37 × 10⁶ m/s. The plasma energy is a root mean square over directions. It is 5.27 in the plane of a and b, and 5.88 along c.", "Scattering: λ = 0.50, and λ_tr = 0.50 with each collision counted by how much it turns the current. Half of λ_tr comes from phonons under 21.6 meV. The lifetime, by Drude's formula, is 9.63 fs.", "In μΩ cm, the resistivity is 1207 λ_tr over the square of the plasma energy in eV, times 0.94 for how fully 300 K excites the phonons, and times 0.89 for the rest: the current favours the states that scatter least, and the bands change within kT of the Fermi level. With only the temperature and the phonons' excitation changed, as in Ziman's formula, it rises by 0.373% per K at 300 K, and falls to 2.07 μΩ cm at 77 K, where that formula errs high. Half of the resistivity at 77 K comes from phonons under 20.6 meV.", "The mean free path, weighted by the current, is 5.20 nm. A square wire 8 nm wide along c, the best of three directions at right angles, would have 23.0 μΩ cm, if its walls scatter every electron diffusely. Wires in other directions may differ: in our two tests on cubic metals, they gave up to 7% more in NiAl, and about twice as much in ReO₃.", "By Drude's formula, the resistivity is scaled from the plasma energy on the Fermi surface's mesh to the converged one. The mean free path isn't scaled, and its change with the mesh isn't given. With an eighth of the points on the mesh for the Fermi surface, the resistivity comes out 1% lower, and the wire's differs by 1%. The density of states on the mesh for the Fermi surface is 4% above the converged one, so λ is probably about as much too high. The figure that is given for the states at the Fermi level is the converged one, and not the mesh's. The phonons' own mesh wasn't refined. The phonons were calculated directly at none of the wavevectors that would double the primitive cell, so an instability there could be missed."]}, "run_times": {"this_property": ["r²SCAN single point, 2 runs (9 atoms): 4 s (81 k-points) and 24 s (648 k-points) on 4 vCPUs (Intel Xeon).", "r²SCAN relaxation (9 atoms, 320 k-points, 6 steps): 18 s on 4 vCPUs (Intel Xeon).", "r²SCAN DFPT electron–phonon coupling with its ground state, Boltzmann resistivity and Eliashberg equations (9 atoms, 9×9×9 k-mesh, 3×3×3 q-mesh, 22×22×22 fine k- and q-mesh): 2.2 h on 60 vCPUs (Intel Xeon).", "Together these used 130 vCPU-hours."]}}